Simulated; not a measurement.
{"formula": "V2O5", "space_group": "Pmmn", "property": "point defect", "of": {"defect": "Mo on V's site"}, "method": {"name": "r²SCAN+rVV10 supercell at one k-point, searched from several starting structures in PBEsol, relaxed in VASP, given its energies by single points in our DFT code, corrected for its size, and set against HSE06's band edges", "program": "VASP 6.6.1 for the supercells' structures, with our DFT code for their energies, our DFT code for the band edges and the permittivity, and pydefect 0.10.1 for the correction", "known_error": "Twenty donors' levels were 0.15 eV from measured ones on average, but the seven deeper than 0.1 eV were 0.4 off and the worst 1.4; formation energies were 0.5 eV off for Schottky and Frenkel pairs, nearly all in halides, and a like calculation of neutral oxygen vacancies was 0.8 eV off. All those tests but the oxygen vacancies' had VASP's energies for the supercells, and not our DFT code's. The cells weren't relaxed again in our DFT code, which would usually change the energies only slightly. A capture's relaxation and emission peak are more sensitive to that."}, "notes": ["Charges from +1 to −1 were calculated, in a supercell of 112 atoms whose images lie 11.0 Å apart. There, at one mean-value k-point, away from Γ, VASP relaxed eight defect structures with PBEsol, and then, with r²SCAN+rVV10, the best at each charge that the defect held. A relaxation stops, often at its first step in the second functional, once it is predicted to gain under 4 meV more in the first or 8 meV in the second, and that gain is counted. One that runs out of steps may have up to 50 meV left. The size correction (after Kumagai and Oba) uses a static permittivity of 5 to 27 by axis.", "Only the nearest neighbours are listed, so longer bonds may be left out. In such a compound of V, HSE06's gap may be too wide as well as too narrow, and the levels' depths err with it. The edges' error also passes into the formation energies of charged states, and of those with a shallow or localised carrier.", "The remaining notes are on the crystal's structure and ground state.", "A real form can lie above another if it is made at high pressure or temperature. DFT can also misrank two forms, as r²SCAN puts rutile above anatase, and hcp Co above bcc.", "In our tests on thirteen oxides of pentavalent V, the gap in r²SCAN was from 13% narrower than the measured one to 30% wider, and more often wider."], "caution": "Some of these results are doubtful; see the notes after them.", "values": {"host_band_gap_eV": 3.26, "stable_charges": [1, 0], "further_charges_may_be_stable": true, "transition_levels": [{"charges": "+1/0", "above_valence_band_eV": 2.72, "below_conduction_band_eV": 0.54, "kind": "electron localised at the defect"}], "formation_energy_with_fermi_level_at_valence_band_top_eV": {"+1": -2.27, "0": 0.45}, "formation_energy_with_fermi_level_in_mid_gap_eV": -0.64, "growth_for_these_energies": {"favours_the_defect": "most", "chemical_potentials_from_elements_at_0_K_eV": {"Mo": -5.07, "V": -5.98}, "in_equilibrium_with": ["solid V₃O₇ from the Materials Project", "solid MoO₃ from the Materials Project"]}, "unpaired_electrons": {"+1": 0, "0": 1}, "capture_of_a_carrier": {"charge_before": 0, "captures": "hole", "zero_phonon_line_eV": 2.72, "relaxation_energy_eV": 0.51, "mean_phonon_energy_meV": 88, "huang_rhys_factor": 5.8, "classical_barrier_to_nonradiative_capture_eV": 2.38, "emission_peak_if_radiative_eV": 2.21, "emission_width_at_300_K_eV": 0.52}}, "structure": {"origin_choice": 2, "cell": {"a": 3.535, "b": 11.563, "c": 4.222}, "sites": [["V", "4e", 0.25, 0.1018, 0.1119], ["O", "2a", 0.25, 0.25, 0.0065], ["O", "4e", 0.25, 0.1032, 0.4852], ["O", "4e", 0.25, 0.5687, 0.9962]], "relaxed_in": "r²SCAN+rVV10", "starting_structure": "a measured one from the Crystallography Open Database"}, "ground_state": {"method": "r²SCAN+rVV10", "program": "our DFT code", "energy_above_hull_meV_per_atom": 13, "magnetic_order": "none"}, "notes_on_the_results": {"notes": ["Aligned by the mean electrostatic potential, HSE06's valence-band top lies 0.66 eV below r²SCAN+rVV10's, and its conduction-band bottom 0.59 eV above r²SCAN+rVV10's, whose gap is 2.01 eV with the supercell's settings. Unless it is said below, a deep level stays put while those edges move, so its depth changes by that edge's shift.", "The formation energies and levels are from single points in our DFT code with r²SCAN+rVV10, at the same k-point, on the structures that VASP relaxed: the perfect cell's and the defect's at charges of +1 and 0, and also as the trapped electron distorts it. The elements' energies are our DFT code's too, as the chemical potentials are. The structures, the spins, the orbitals that decide which states count and the relaxation that follows a capture are VASP's. So are r²SCAN's own gap and band edges above, and the energy by which the perfect crystal traps a carrier, which therefore compares only roughly with the energies here.", "At the level (+1/0) the electron is localised on a single V (one with 6 O neighbours). Its energy is taken from the orbital that it fills, in the distorted cell with that orbital empty, since r²SCAN would spread it out, and moves with the conduction-band bottom from r²SCAN to HSE06. It isn't known whether the defect can turn negative, since no starting structure put a second electron into the first one's distortion.", "At a charge of +1, it has 4 O at 1.67 to 1.89 Å, where V had 4 O at 1.58 to 1.87 Å. At a charge of 0 the defect has the localised electron. 66% of its orbital is on one V, with 11% on one Mo nearby. The V's 6 bonds to O, of 1.59 to 2.63 Å, lengthen by between 0.01 and 0.11 Å.", "At a charge of 0 the defect can capture a hole from the valence-band top, which frees 2.72 eV. The atoms then move, by 1.7 amu^½ Å in mass-weighted distance, and give 0.51 eV to phonons, so the emission peaks at 2.21 eV. Of that relaxation, 0.21 eV is the correction for the cell's size, mostly for the ions' polarisation beyond it. The motion and its forces are only those within the cell. By the forces that set off that motion, the phonons' mean energy is 88 meV, and so the Huang–Rhys factor is 5.8. That makes the band 0.50 eV wide at half its height in the cold, and 0.52 eV at 300 K. The two states' parabolas cross 2.4 eV up, which is the classical barrier to capture without light. Any error in HSE06's gap passes into these energies. Stiff modes rule the phonons' mean energy, so the Huang–Rhys factor is a lower bound. The hole is taken from its band's edge, though by this method it first traps itself in this crystal, by 0.38 eV, which would lower the zero-phonon line by as much. In our tests in GaN, this method's emission peaks were 0.15 to 0.9 eV too low.", "Where Mo has a partly filled d or f shell, its levels are less sure, since r²SCAN misplaces such a shell. At a charge of −1 the extra electrons spread widely from each of the search's usual starting structures that settled in PBEsol, whose conduction band lies too low. So four distorted starting structures were relaxed again at a k-point where that band lies 0.09 eV higher. None gave a settled structure with those electrons localised in the gap. A DX centre isn't ruled out.", "O₂ is taken as no richer than at 1000 K and 1 bar, and all else is at 0 K. With the Fermi level less than 2.27 eV above the valence-band top its energy is below zero, so it would form until it had pushed the Fermi level back.", "The remaining notes are on the crystal's structure and ground state.", "The crystal's relaxation began in space group Pmn2_1 with 14 atoms in the primitive cell, and ended within 0.03 Å of the higher symmetry of space group Pmmn.", "The crystal lies 13 meV per atom above another structure of this formula, one from our own calculations in space group P4/n."]}, "run_times": {"this_property": ["Our DFT code, r²SCAN single point, 2 runs (14 atoms): 6 s (48 k-points) and 9 s (224 k-points) on 4 vCPUs (AMD EPYC).", "Our DFT code, r²SCAN single point with band energies (14 atoms, 48 k-points, bands at 97 k-points): 7 s on 16 vCPUs (AMD EPYC).", "Our DFT code, r²SCAN single point with band energies, 3 runs (14 atoms): from 8 s (48 k-points, bands at 31 k-points) to 9 s (120 k-points, bands at 4 k-points) on 4 vCPUs (AMD EPYC), summing to 25 s.", "Our DFT code, HSE06 single point with band energies (14 atoms, 64 k-points, bands at 3 k-points): 49 s on 16 vCPUs (AMD EPYC).", "Our DFT code, r²SCAN DFPT Γ-point phonons, permittivity and Born charges with their ground state (14 atoms, 100 k-points, further k-points of its own for the field's response): 31 s on 16 vCPUs (AMD EPYC).", "pydefect, finite-size charge corrections, 14 runs: 2 to 9 s each on 4 vCPUs, summing to 53 s.", "Our DFT code, r²SCAN+rVV10 single point, 4 runs (112 atoms, 1 k-point): from 25 s (charged cell) to 1.8 min (spin-polarised) on 4 vCPUs (Intel Xeon), summing to 3.4 min.", "Our DFT code, r²SCAN+rVV10 single point with band energies, 2 runs (14 atoms, 120 k-points): 12 s (bands at 4 k-points) and 31 s (bands at 18 k-points) on 4 vCPUs (Intel Xeon).", "Its runs, timed or not, include those on the perfect crystal, and any on an element, but not those behind its hull of competing phases."]}}